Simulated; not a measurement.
{"formula": "Y4N3", "space_group": "I4/mmm", "property": "plasma frequency and Fermi velocity", "method": {"name": "r²SCAN", "program": "The DFT code and BoltzTraP2 26.3.1", "known_error": "In our tests on 28 metals, its plasma frequencies missed the measured ones by 13% in the median and were mostly too high, most of all in the magnets Fe and FeSn, at 1.7 and 2.6 times the measured."}, "notes": ["BoltzTraP2 interpolated the bands from 180 irreducible k-points. The sums over the Fermi surface are at 300 K, without spin–orbit coupling. The plasma frequency is Drude's, unscreened. All electrons are taken to have one mean free path λ, which isn't calculated. Correlations that make electrons heavier are left out."], "values": {"plasma_frequency_eV": 3.28, "rms_fermi_velocity_1e5_m_per_s": 4.93, "resistivity_times_mean_free_path_1e-16_ohm_m2": 23.3, "lowest_plasma_frequency_eV": 3.14, "highest_plasma_frequency_eV": 3.35, "resistivity_times_mean_free_path_along_best_axis_1e-16_ohm_m2": 21.8, "resistivity_times_mean_free_path_along_worst_axis_1e-16_ohm_m2": 27.0}, "structure": {"cell": {"a": 4.917, "c": 9.83}, "sites": [["Y", "4c", 0, 0.5, 0], ["Y", "4e", 0, 0, 0.2391], ["N", "2a", 0, 0, 0], ["N", "4d", 0, 0.5, 0.25]], "relaxed_in": "r²SCAN", "starting_structure": "a calculated one from the Alexandria database"}, "ground_state": {"method": "r²SCAN", "program": "dft", "energy_above_hull_meV_per_atom": 69, "magnetic_order": "none"}, "notes_on_the_results": {"notes": ["The plasma frequency is 3.35 eV in the ab plane and 3.14 along c, with a root mean square of 3.28. On their own k-mesh, these sums have 0.29 states per eV and atom at the Fermi level.", "The resistivity times λ is 21.8 × 10⁻¹⁶ Ω m² in the ab plane and 27.0 along c, with a harmonic mean of 23.3."]}, "run_times": {"this_property": ["r²SCAN single point with band energies, 2 runs (7 atoms, 400 k-points): 10 s (bands at 66 k-points) and 15 s (bands at 180 k-points) on 4 vCPUs (AMD EPYC).", "r²SCAN single point with band energies (7 atoms, 400 k-points, bands at 320 k-points): 10 s on 16 vCPUs (AMD EPYC).", "BoltzTraP2, band interpolation and Boltzmann transport, 2 runs (7 atoms, 5 bands): 4 s (180 irreducible k-points) and 5 s (66 irreducible k-points) on 4 vCPUs (Intel Xeon).", "Together these used 4.9 vCPU-minutes."]}}